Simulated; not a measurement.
{"formula": "Ba2Pd3Zn5", "space_group": "Ibam", "property": "relaxed structure and formation energy", "method": {"name": "r²SCAN", "program": "dft", "known_error": "On alloys and other crystals with few anions or none in our tests, it missed measured formation enthalpies by 0.05 eV per atom and volumes by 1.5% on average. Its competing phases and elements may have used any of our builds. Put on one zero, their energies agreed within 0.13 meV per atom in nine of ten, but about one magnetic run in fifty ended in another state."}, "notes": ["A learned potential took the relaxation's first steps, and DFT finished it. No distortion of lower symmetry was looked for, except any that an order of spins or orbitals brings, so the crystal may be unstable against one.", "The hull is built from a list of measured and predicted phases of these elements, in the same method. Most of those were relaxed by a learned potential and then loosely by DFT, which in a few left the potential's cell as it was.", "In our tests the cohesive energies of 22 transition metals missed by 0.4 eV per atom on average, and a compound carries its elements' errors in proportion.", "The states at the Fermi level are averaged over about 0.1 eV.", "A label such as Pd1 counts that element's sites, in the structure's order.", "The formation energy is relative to bcc Ba, fcc Pd (ferromagnetic in r²SCAN, unlike the real metal; the moments lower that metal by about 10 meV per Pd atom) and hcp Zn.", "Our list of phases has no other structure of this formula, so none was compared."], "values": {"formation_energy_eV_per_atom": -0.46, "energy_above_hull_meV_per_atom": 45, "cohesive_energy_eV_per_atom": 2.83, "band_gap_eV": 0.0, "states_at_fermi_level_per_eV_per_atom": 0.38, "unenhanced_sommerfeld_coefficient_mJ_per_K2_per_mol_of_atoms": 0.91, "density_g_per_cm3": 7.19, "volume_Å3_per_atom": 21.28, "magnetic_order": "none", "dimensions_of_bonding": 3, "is_polar": false, "nearest_neighbours_Å": {"Pd–Zn": 2.57, "Ba–Pd": 3.34}, "neighbours": {"Ba": "6 Pd at 3.34 to 3.48 Å and 11 Zn at 3.44 to 3.64 Å", "Pd1": "4 Zn at 2.58 Å, 2 Pd at 3.19 Å and 4 Ba at 3.34 Å", "Pd2": "5 Zn (2 at 2.57, 2 at 2.60 and 1 at 2.64 Å) and 4 Ba (1 at 3.39, 2 at 3.47 and 1 at 3.48 Å)", "Zn1": "4 Pd at 2.60 Å, 4 Zn (2 at 2.99 and 2 at 3.19 Å) and 4 Ba at 3.54 Å [distorted cuboctahedron]", "Zn2": "2 Pd at 2.57 Å, 5 Zn (2 at 2.67, 1 at 2.99 and 2 at 3.19 Å) and 4 Ba (2 at 3.45 and 2 at 3.47 Å) [1 more Pd at 3.43 Å]", "Zn3": "3 Pd (2 at 2.58 and 1 at 2.64 Å), 2 Zn at 2.67 Å and 5 Ba at 3.44 to 3.64 Å"}, "lowest_mixture_of_other_formulas": [{"formula": "BaPd2Zn3", "space_group": "Cmcm", "share_of_atoms": 0.6, "formation_energy_eV_per_atom": -0.529, "structure_is_from": "OQMD"}, {"formula": "BaPdZn2", "space_group": "Cmcm", "share_of_atoms": 0.4, "formation_energy_eV_per_atom": -0.471, "structure_is_from": "OQMD"}], "energy_above_that_mixture_meV_per_atom": 45}, "structure": {"cell": {"a": 10.381, "b": 12.837, "c": 6.387}, "sites": [["Ba", "8j", 0.2376, 0.1239, 0], ["Pd", "4a", 0, 0, 0.25], ["Pd", "8j", 0.1327, 0.3814, 0], ["Zn", "4b", 0.5, 0, 0.25], ["Zn", "8g", 0, 0.2674, 0.25], ["Zn", "8j", 0.1133, 0.8718, 0]], "relaxed_in": "r²SCAN", "before_relaxation": {"source": "a calculated one from the Alexandria database", "space_group": "Ibam", "cell": {"a": 10.435, "b": 12.933, "c": 6.527}, "sites": [["Ba", "8j", 0.2402, 0.1241, 0], ["Pd", "4a", 0, 0, 0.25], ["Pd", "8j", 0.1299, 0.3794, 0], ["Zn", "4b", 0.5, 0, 0.25], ["Zn", "8g", 0, 0.2624, 0.25], ["Zn", "8j", 0.1174, 0.874, 0]]}}, "notes_on_the_results": {"notes": ["No lower state came from starting with parallel spins."]}, "run_times": {"relaxation_and_ground_state": ["The learned potential PET-MAD, first guess at the structure, which DFT may not use (20 atoms): 20 s on 4 vCPUs (AMD EPYC).", "r²SCAN single point, 2 runs (20 atoms): 41 s (96 k-points, light settings) and 46 s (24 k-points, spin-polarised) on 4 vCPUs (Intel Xeon).", "r²SCAN single point, 3 runs (20 atoms): from 9 s (96 k-points, spin-polarised, light settings) to 31 s (256 k-points) on 16 vCPUs, summing to 56 s.", "r²SCAN relaxation, 2 runs (20 atoms, 4 steps): 29 s (96 k-points) and 31 s (256 k-points) on 16 vCPUs (Intel Xeon).", "r²SCAN single point with band energies (20 atoms, 96 k-points, bands at 120 k-points): 27 s on 16 vCPUs (Intel Xeon).", "Together these used 45 vCPU-minutes."]}}